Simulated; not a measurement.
{"formula": "SrHfO3", "space_group": "Pnma", "property": "elastic stiffness", "method": {"name": "r²SCAN, from the stresses under strains of about 1% with the atoms relaxed, at 0 K", "program": "dft", "known_error": "In our tests of r²SCAN on semiconductors and insulators without moments, the bulk modulus was typically 6% from the measured one (167 crystals), and the shear modulus 4%, mostly too high (57)."}, "notes": ["The constants are the independent ones, in Voigt's notation, with x along a and y in the plane of a and b.", "The first three moduli are a polycrystal's, as Hill's means of Reuss's and Voigt's bounds, and they give the sound speeds and the Debye temperature. The hydrostatic bulk modulus is a single crystal's, in the limit of zero pressure. The minimum conductivity is Cahill's estimate of what vibrations alone would carry in the same solid fully disordered, at high temperature, and isn't the crystal's.", "An elastically stable crystal can still have unstable vibrations.", "The values leave out spin–orbit coupling.", "The remaining notes are on the crystal's structure and ground state.", "The gap in r²SCAN is typically 20 to 30% too narrow, by our tests.", "With spin–orbit coupling a gap in r²SCAN is usually too narrow, so it needn't be nearer the real one than the gap without."], "values": {"bulk_modulus_GPa": 167, "shear_modulus_GPa": 96.6, "young_modulus_GPa": 243, "poisson_ratio": 0.26, "elastically_stable": true, "elastic_constants_GPa": {"C11": 289, "C12": 90.1, "C13": 116, "C22": 306, "C23": 104, "C33": 286, "C44": 94.0, "C55": 101, "C66": 99.6}, "density_g_per_cm3": 7.64, "hydrostatic_bulk_modulus_GPa": 167, "bulk_modulus_bounds_GPa": [167, 167], "shear_modulus_bounds_GPa": [96.3, 96.9], "universal_anisotropy_index": 0.03, "bulk_over_shear_modulus": 1.73, "young_moduli_along_x_y_z_GPa": [234, 258, 223], "linear_compressibilities_along_x_y_z_per_TPa": [2.06, 2.01, 1.94], "longitudinal_sound_speed_km_per_s": 6.22, "transverse_sound_speed_km_per_s": 3.56, "mean_sound_speed_km_per_s": 3.95, "debye_temperature_K": 492, "minimum_lattice_thermal_conductivity_W_per_m_K": 1.3}, "measured": ["Measured: Debye temperature 490 K (orthorhombic perovskite, ceramic, from elastic constants, 91% dense, ultrasonic pulse-echo).", "Measured: Young's modulus 220 GPa (orthorhombic perovskite, ceramic, 298 K, 91% dense, ultrasonic pulse-echo).", "Measured: Young's modulus 219.8 GPa (polycrystal).", "Measured: density 7.6 g/cm³ (orthorhombic perovskite).", "Measured: longitudinal speed of sound 6118 m/s (orthorhombic perovskite, ceramic, 298 K, 91% dense, ultrasonic pulse-echo).", "Measured: longitudinal speed of sound 6118 m/s, or 6.118 km/s (orthorhombic perovskite, ceramic, 298 K, 91% dense, ultrasonic pulse-echo).", "Measured: shear modulus 87.9 GPa (orthorhombic perovskite, ceramic, 298 K, 91% dense, ultrasonic pulse-echo).", "Measured: transverse speed of sound 3531 m/s (orthorhombic perovskite, ceramic, 298 K, 91% dense, ultrasonic pulse-echo)."], "structure": {"cell": {"a": 5.798, "b": 8.164, "c": 5.769}, "sites": [["Sr", "4c", 0.0264, 0.25, 0.4943], ["Hf", "4a", 0, 0, 0], ["O", "4c", 0.4848, 0.25, 0.5696], ["O", "8d", 0.2178, 0.5365, 0.7176]], "relaxed_in": "r²SCAN", "starting_structure": "a calculated one from the Materials Project"}, "ground_state": {"method": "r²SCAN", "program": "dft", "energy_above_hull_meV_per_atom": 0, "magnetic_order": "none"}, "run_times": {"this_property": ["r²SCAN relaxation in a fixed cell for the elastic constants, 7 runs (20 atoms, 72 k-points): from 21 s (3 steps) to 76 s (5 steps) on 16 vCPUs, summing to 4.8 min."]}}